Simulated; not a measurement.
{"fragment": "SiF3CH3", "formula": "SiCH3F3", "face": "Pt(111)", "about": "Part of a network of reactions for the thermal atomic layer deposition of Pt on itself. The slab was cut from the crystal at rev-vdW-DF2's lattice (a = 3.954 Å), and is 6.8 Å thick, with its lowest 50% of atoms held. In rev-vdW-DF2's tests of this slab with Cl, CO and an adatom, a finer k-mesh than the energies' moved an energy of adsorption by up to 0.02 eV (1.5%), a wider cell (where the site was the same) by 0.03 eV (1.7%), and more held layers by 0.04 eV (2.7%), where the percentages are of those energies' mean size.", "method": "Plane-wave PAW DFT. rev-vdW-DF2 made the structures and vibrations, from starts that learned potentials proposed, and r²SCAN+rVV10, optB88-vdW and RPBE are single points on those structures. optB88-vdW is close kin to rev-vdW-DF2, so their agreement shows little, and RPBE has no dispersion, so it binds large fragments too weakly. A star marks what is adsorbed. Each fragment is alone in its cell on a clean face, where a film that grows is crowded and rough. Energies are electronic, with no zero-point energy unless they say so. The slab is Pt76, with its lowest 38 atoms held, in a cell of 1.29 nm² by 25 Å, with a dipole correction. Its k-mesh is 2×2 shifted for structures and 3×3 shifted for energies, which are extrapolated from a Gaussian smearing of 0.2 eV. Each energy had a search for lower electronic states. rev-vdW-DF2's also tested for a magnet, and the other methods have spin only where it found one. Free molecules and solids were relaxed in rev-vdW-DF2 too, in cells and meshes of their own, and each method has one cutoff for them and the slab. Atoms count as bonded within 1.22 times the sum of their covalent radii plus 0.1 Å, and hollows of different stacking aren't told apart. Wavenumbers are with the slab held still, so by the reduced mass the stretch of a bond to one of its atoms is too low, by up to about half where that atom is much the lighter.", "search": "The learned potential PET-MAD relaxed 112 starts, which were made by bringing the free molecule down onto the face, so a form that lies behind a barrier isn't among them. It then tried 96 changes to the lowest. Another learned potential relaxed 144 more starts. DFT relaxed 5 of the proposed structures.", "known_errors": ["Against 9 binding energies of H, O and small molecules on Ru, Rh and Ir, derived from measurements, the mean absolute error was 0.33 eV (29% of the mean size) in rev-vdW-DF2, 0.49 (43%) in r²SCAN+rVV10, 0.33 (29%) in optB88-vdW and 0.29 (25%) in RPBE. In rev-vdW-DF2, all of them were too strong. RPBE's error is mostly that of NH₃ and two alkanes, which it binds too weakly or not at all. In rev-vdW-DF2, 7 differences between them of over 0.2 eV (0.61 on average) were 25% off, and 100% had the right sign. So rev-vdW-DF2 missed our pass mark (0.2 eV and 25%, with differences under 50% off and 85% right in sign). Trends between faces are barely tested. No measured case had a halogen, a precursor or a large ligand, or was on Mo or a compound.", "A random 75 early fragments were searched again, about three times as hard and from another seed. In rev-vdW-DF2 that found a state over 0.1 eV lower (3% of a mean formation energy) in 6 of them, by at most 0.8 eV. The larger ones among them had had about 50 to 65 starts on PET-MAD, where later ones have 112."], "adsorption_energy_eV": {"reaction": "SiF3CH3(g) → SiF3CH3*", "rev-vdW-DF2": -0.31, "r²SCAN+rVV10": -0.44, "optB88-vdW": -0.41, "RPBE": 0.17, "range": "0.61 eV, 183% of their mean size (0.13 eV without RPBE)", "signs": "differ, but only by RPBE's"}, "formation_energy_eV": {"reaction": "CH4(g) + SiH4(g) + 3 HF(g) → SiF3CH3* + 4 H2(g)", "rev-vdW-DF2": -4.17, "r²SCAN+rVV10": -4.56, "optB88-vdW": -4.43, "RPBE": -3.2, "range": "1.36 eV, 33% of their mean size (0.39 eV without RPBE)", "signs": "agree"}, "desorption": {"about": "Whole, by detailed balance with an ideal gas, assuming that every collision sticks with no barrier, on 15 sites a nm². It may react sooner. The adsorbate's atoms vibrate harmonically on a rigid slab, with imaginary modes and those under 50 cm⁻¹ raised to that, which understates the entropy of what is loosely bound.", "°C": [200, 300, 400], "rev-vdW-DF2_zero_point_change_on_adsorbing_eV": 0.01, "free_energy_of_adsorption_at_10_Pa_eV": {"rev-vdW-DF2": [0.82, 1.04, 1.26], "r²SCAN+rVV10": [0.69, 0.91, 1.13], "optB88-vdW": [0.72, 0.94, 1.16]}, "log10_rate_constant_per_s": {"rev-vdW-DF2": [12.7, 13.1, 13.3], "r²SCAN+rVV10": [11.3, 11.9, 12.3], "optB88-vdW": [11.6, 12.2, 12.5], "range": [1.4, 1.2, 1.0]}, "unbound_at_this_structure_or_too_weakly_bound_for_a_rate_in": ["RPBE"]}, "in_rev-vdW-DF2": {"bonded": "no bond to the slab", "bonds_to_the_slab_Å": "none, and the nearest contact is 2.61 Å", "own_bonds_Å": {"C1–H2": 1.11, "C1–H3": 1.1, "C1–H4": 1.1, "C1–Si5": 1.83, "Si5–F6": 1.6, "Si5–F7": 1.59, "Si5–F8": 1.6}, "bader_charge_e": -0.03, "bader_charges_e": {"C1": -0.78, "H2": 0.04, "H3": 0.04, "H4": 0.04, "Si5": 3.17, "F6": -0.85, "F7": -0.84, "F8": -0.85}, "work_function_eV": {"clean": 5.95, "with_it": 5.9}, "largest_move_of_a_slab_atom_Å": 0.01, "wavenumbers_cm-1": "9i 13 19 39 42 58 139 211 213 307 314 363 669 760 768 858 918 936 1256 1383 1394 2888 2999 3040", "structure_Å": "C1 0.00 0.00 3.67; H2 -0.16 0.22 2.60; H3 0.45 0.89 4.13; H4 -0.98 -0.18 4.13; Si5 1.09 -1.46 3.86; F6 0.46 -2.77 3.19; F7 1.35 -1.82 5.39; F8 2.52 -1.24 3.19"}, "run_times": ["a search for a fragment's poses with the learned potential PET-MAD (84 atoms): 487 s on 16 vCPUs (AMD EPYC).", "relaxations with a learned potential, and not DFT (84 atoms): 13 s on one shared H100.", "rev-vdW-DF2 relaxation of a slab, 6 runs (76 to 84 atoms): 85 to 816 s each on 16 vCPUs (AMD EPYC, Intel Xeon).", "rev-vdW-DF2 single point on a slab, with a search for lower electronic states, 3 runs (76 to 84 atoms): 26 to 990 s each on 16 vCPUs (AMD EPYC, Intel Xeon).", "r²SCAN+rVV10 single point on a slab, with a search for lower electronic states, 2 runs (76 to 84 atoms): 201 to 516 s each on 16 vCPUs (AMD EPYC, Intel Xeon).", "optB88-vdW single point on a slab, with a search for lower electronic states, 2 runs (76 to 84 atoms): 106 to 329 s each on 16 vCPUs (AMD EPYC, Intel Xeon).", "RPBE single point on a slab, with a search for lower electronic states, 2 runs (76 to 84 atoms): 88 to 140 s each on 16 vCPUs (Intel Xeon).", "rev-vdW-DF2 force constants of an adsorbate by finite differences in the DFT code, 2 runs (84 atoms): 558 to 859 s each on 16 vCPUs (AMD EPYC)."]}